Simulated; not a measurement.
{"formula": "SrLa2S2F4", "space_group": "I4/mmm", "property": "point defect", "of": {"defect": "Sr on La's site"}, "method": {"name": "r²SCAN supercell at one k-point, searched from several starting structures in PBEsol, corrected for its size, and set against HSE06's band edges", "program": "VASP 6.6.1, with our DFT code for the band edges and the permittivity, and pydefect 0.10.1 for the correction"}, "notes": ["Charges from +1 to −1 were calculated, in a supercell of 81 atoms whose images lie 12.2 Å apart. There, at one mean-value k-point, away from Γ, VASP relaxed eight defect structures with PBEsol, and then, with r²SCAN, the best at each charge that the defect held. A relaxation stops, often at its first step in the second functional, once it is predicted to gain under 4 meV more in the first or 8 meV in the second, and that gain is counted. One that runs out of steps may have up to 50 meV left. The size correction (after Kumagai and Oba) uses a static permittivity of 11.3 to 14.9 by axis.", "Only the nearest neighbours are listed, so longer bonds may be left out.", "The remaining notes are on the crystal's structure and ground state.", "The gap in r²SCAN is typically 20 to 30% too narrow, by our tests."], "caution": "Some of these results are doubtful; see the notes after them.", "structure": {"cell": {"a": 4.062, "c": 19.747}, "sites": [["Sr", "2a", 0, 0, 0], ["La", "4e", 0, 0, 0.345], ["S", "4e", 0, 0, 0.1966], ["F", "8g", 0, 0.5, 0.0726]], "relaxed_in": "r²SCAN", "starting_structure": "a calculated one, made by putting other elements into a structure from the Materials Project or the Crystallography Open Database and relaxing it with the learned potential PET-OMat"}, "values": {"stable_charges": null, "transition_levels": null, "formation_energy_with_fermi_level_at_valence_band_top_eV": null, "formation_energy_with_fermi_level_in_mid_gap_eV": null}, "ground_state": {"method": "r²SCAN", "program": "our DFT code", "energy_above_hull_meV_per_atom": 1, "magnetic_order": "none"}, "notes_on_the_results": {"notes": ["The band edges are HSE06's, by our DFT code, 2.7 eV apart. Aligned by the mean electrostatic potential, HSE06's valence-band top lies 0.33 eV below r²SCAN's, and its conduction-band bottom 0.18 eV above r²SCAN's, whose gap is 2.24 eV with the supercell's settings. Unless it is said below, a deep level stays put while those edges move, so its depth changes by that edge's shift.", "The defect's levels aren't settled, since at a charge of +1 a run didn't finish or didn't settle.", "The study goes on without counting those runs of the defect, so none of the numbers below is settled. That leaves no calculated state at a charge of +1, though one there may be stable. It may lie far lower, so any formation energy below may be far too high, and any charge beyond those that were calculated is a guess. As the Fermi level rises through the gap, the defect's charge goes from 0 to −1. (0/−1) lies 0.74 eV above the valence-band top and 2.00 eV below the conduction-band bottom: its hole traps itself on a single S (one with 4 La and 1 Sr neighbours). That comes from the closed shell's own orbital, counted from the band edge, which avoids the self-interaction that spreads such a carrier. This level moves with that edge, so HSE06's shift is no part of its depth.", "At a charge of −1, it has 4 F at 2.66 Å and 5 S at 3.02 to 3.06 Å, where La had 4 F at 2.60 Å and 5 S at 2.93 to 2.99 Å. At a charge of 0 the defect has the trapped hole. 65% of its orbital is on one S. The S's 4 bonds to La, of 2.96 Å, lengthen by 0.06 Å, and its bond to Sr, of 3.02 Å, lengthens by 0.21 Å.", "Formation energy, not settled: 0.21 eV with the Fermi level in mid-gap (0.84 eV at the valence-band top and −1.16 eV at the conduction-band bottom), under the conditions of growth that favour the defect most, with chemical potentials, counted from the elements at 0 K, of −4.93 eV for Sr and −6.48 eV for La, in equilibrium with elemental S, solid SrF₂ from the Materials Project, solid LaSF from the Materials Project and solid SrS from the Materials Project. Under the conditions that favour it least, it costs 1.74 eV more. Where the energy is below zero, the defect would form until it had moved the Fermi level.", "At a charge of 0 the defect can capture an electron from the conduction-band bottom, which frees 2.00 eV. Its luminescence isn't settled, since its levels aren't, so these numbers are only for information. The atoms then move, by 2.7 amu^½ Å in mass-weighted distance, and give 0.71 eV to phonons, so the emission peaks at 1.30 eV. Of that relaxation, 0.30 eV is the correction for the cell's size, mostly for the ions' polarisation beyond it. The motion and its forces are only those within the cell. By the forces that set off that motion, the phonons' mean energy is 30 meV, and so the Huang–Rhys factor is 23. That makes the band 0.35 eV wide at half its height in the cold, and 0.48 eV at 300 K. The two states' parabolas cross 0.59 eV up, which is the classical barrier to capture without light. Any error in HSE06's gap passes into these energies.", "At a charge of +1 at least one starting structure didn't settle, or rearranged the whole cell, and is left out. Much of the conduction-band bottom lies on La, whose 4f levels r²SCAN misplaces, so the defect's levels are less sure than usual. Not every starting structure settled in the search for a distortion that traps a hole at a charge of −1, so a lower state at a charge of 0 may have been missed."], "on_the_method": {"known_error": "This sort of defect wasn't checked systematically, but donors' levels deeper than 0.1 eV were 0.4 eV from measured ones on average, and anion vacancies' 0.6 eV; formation energies were 0.5 eV off for Schottky and Frenkel pairs, nearly all in halides, and a like calculation of neutral oxygen vacancies was 0.8 eV off."}}, "run_times": {"this_property": ["Our DFT code, r²SCAN single point (9 atoms, 64 k-points): 6 s on 4 vCPUs (Intel Xeon).", "Our DFT code, HSE06 single point with band energies (9 atoms, 64 k-points, bands at 1 k-point): 9.2 min on 16 vCPUs (Intel Xeon).", "Our DFT code, r²SCAN single point with band energies (9 atoms, 147 k-points, bands at 4 k-points): 8 s on 4 vCPUs (Intel Xeon).", "Our DFT code, r²SCAN DFPT Γ-point phonons, permittivity and Born charges with their ground state (9 atoms, 100 k-points, further k-points of its own for the field's response): 20 s on 16 vCPUs (AMD EPYC).", "pydefect, finite-size charge corrections, 12 runs: 2 to 4 s each on 4 vCPUs, summing to 33 s.", "Its runs, timed or not, include those on the perfect crystal, and any on an element, but not those behind its hull of competing phases."]}}